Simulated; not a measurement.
{"series": "Binding of NH₂OH, to give Cu(II) with n × hydroxylamine, at a net charge of +2", "what_changes": "the number of ligands, n", "about": "These values are gathered from the members' own records, and the series may have further members that aren't given here. A pair of members is compared in the methods that have both. The methods disagree on it if two put it in opposite orders, each by more than any stated margin, and it's otherwise too close to tell if one is within that margin. Signs are counted likewise. A percentage is null where the mean size is within the margin. Agreement between methods doesn't show that they're right.", "quantities": [{"quantity": "log₁₀ K of binding, with 12 outer waters", "methods_and_checks": ["Single points in def2-TZVPD and SMD water, with any CCSD(T) in a local approximation (DLPNO) and near its basis limit, on B3LYP-D4's structures and vibrations of the lowest forms that a learned potential proposed, at 25 °C. Any CCSD(T) has ωB97M-V's outer waters. All methods share their arrangements, which scatter by about 6 kJ/mol a solute, so small differences between members may be chance. Against 553 binding constants that were measured, or follow from measured constants, ωB97M-V's values with 12 outer waters were 2.5 powers of ten off on average (50% of their mean size), with a mean error of +1.8. The other methods' average misses were: PBE0-D3(BJ) 3.3, r²SCAN-D4 2.9, CCSD(T) 2.5 (on 131). Between like-charged cases that differ only in the ion or the ligand, the 2741 changes were off by 67% of their measured mean size, and 92% of the 1754 of a power of ten or more had the right sign. Within one oxidation state, the 2708 changes were off by 67% of their measured mean size, and 92% of the 1736 of a power of ten or more had the right sign. The check of ωB97M-V, whose marks were 2 powers of ten, 50% and 85%, was missed."], "members": [{"member": "n = 1", "note": "[Cu(H₂O)₆]²⁺ + NH₂OH ⇌ [Cu(NH₂OH)(H₂O)₅]²⁺ + H₂O.", "ωB97M-V": 4.3, "PBE0-D3(BJ)": 6.2, "r²SCAN-D4": 5.8}, {"member": "n = 2", "note": "[Cu(NH₂OH)(H₂O)₅]²⁺ + NH₂OH ⇌ [Cu(NH₂OH)₂(H₂O)₄]²⁺ + H₂O.", "ωB97M-V": 3.6, "PBE0-D3(BJ)": 3.7, "r²SCAN-D4": 4.0}, {"member": "n = 3", "note": "[Cu(NH₂OH)₂(H₂O)₄]²⁺ + NH₂OH ⇌ [Cu(NH₂OH)₃(H₂O)₃]²⁺ + H₂O.", "ωB97M-V": 3.3, "PBE0-D3(BJ)": 4.6, "r²SCAN-D4": 4.4}], "agreement": {"margin": 0.5, "all methods": {"on_each_member's_sign": {"agree": 3, "disagree": 0}, "on_each_pair's_order": {"agree": 2, "disagree": 0, "too_close_to_tell": 1}}, "PBE0-D3(BJ) against ωB97M-V": {"on_each_member's_sign": {"agree": 3, "disagree": 0}, "on_each_pair's_order": {"agree": 2, "disagree": 0, "too_close_to_tell": 1}, "mean_difference": 1.1, "mean_absolute_difference_as_percent_of_the_mean_size": 29.5, "mean_absolute_difference_in_changes_between_members_as_percent_of_their_mean_size": 180.0}, "r²SCAN-D4 against ωB97M-V": {"on_each_member's_sign": {"agree": 3, "disagree": 0}, "on_each_pair's_order": {"agree": 2, "disagree": 0, "too_close_to_tell": 1}, "mean_difference": 1.0, "mean_absolute_difference_as_percent_of_the_mean_size": 26.8, "mean_absolute_difference_in_changes_between_members_as_percent_of_their_mean_size": 110.0}}}, {"quantity": "log₁₀ K of binding, with no outer waters", "methods_and_checks": ["Single points in def2-TZVPD and SMD water, with any CCSD(T) in a local approximation (DLPNO) and near its basis limit, on B3LYP-D4's structures and vibrations of the lowest forms that a learned potential proposed, at 25 °C. Each species' form was chosen by ωB97M-V, allowing for outer waters, and so needn't be its lowest without them, or in another method. Against 553 binding constants that were measured, or follow from measured constants, ωB97M-V's values with no outer waters were 9.3 powers of ten off on average (185% of their mean size), with a mean error of +9.3. The other methods' average misses were: PBE0-D3(BJ) 10.0, r²SCAN-D4 10.1, LC-ωPBE-D3(BJ) 10.4, CCSD(T) 9.1 (on 188). Between like-charged cases that differ only in the ion or the ligand, the 2741 changes were off by 121% of their measured mean size, and 93% of the 1754 of a power of ten or more had the right sign. Within one oxidation state, the 2708 changes were off by 120% of their measured mean size, and 93% of the 1736 of a power of ten or more had the right sign. The check of ωB97M-V, whose marks were 2 powers of ten, 50% and 85%, was missed."], "members": [{"member": "n = 1", "note": "[Cu(H₂O)₆]²⁺ + NH₂OH ⇌ [Cu(NH₂OH)(H₂O)₅]²⁺ + H₂O.", "ωB97M-V": 4.9, "PBE0-D3(BJ)": 6.2, "r²SCAN-D4": 6.8, "LC-ωPBE-D3(BJ)": 6.5}, {"member": "n = 2", "note": "[Cu(NH₂OH)(H₂O)₅]²⁺ + NH₂OH ⇌ [Cu(NH₂OH)₂(H₂O)₄]²⁺ + H₂O.", "ωB97M-V": 3.8, "PBE0-D3(BJ)": 5.0, "r²SCAN-D4": 5.6, "LC-ωPBE-D3(BJ)": 5.0}, {"member": "n = 3", "note": "[Cu(NH₂OH)₂(H₂O)₄]²⁺ + NH₂OH ⇌ [Cu(NH₂OH)₃(H₂O)₃]²⁺ + H₂O.", "ωB97M-V": 2.5, "PBE0-D3(BJ)": 3.7, "r²SCAN-D4": 3.8, "LC-ωPBE-D3(BJ)": 3.8}], "agreement": {"margin": 0.5, "all methods": {"on_each_member's_sign": {"agree": 3, "disagree": 0}, "on_each_pair's_order": {"agree": 3, "disagree": 0}}, "PBE0-D3(BJ) against ωB97M-V": {"on_each_member's_sign": {"agree": 3, "disagree": 0}, "on_each_pair's_order": {"agree": 3, "disagree": 0}, "mean_difference": 1.23, "mean_absolute_difference_as_percent_of_the_mean_size": 33.0, "mean_absolute_difference_in_changes_between_members_as_percent_of_their_mean_size": 4.2}, "r²SCAN-D4 against ωB97M-V": {"on_each_member's_sign": {"agree": 3, "disagree": 0}, "on_each_pair's_order": {"agree": 3, "disagree": 0}, "mean_difference": 1.67, "mean_absolute_difference_as_percent_of_the_mean_size": 44.6, "mean_absolute_difference_in_changes_between_members_as_percent_of_their_mean_size": 25.0}, "LC-ωPBE-D3(BJ) against ωB97M-V": {"on_each_member's_sign": {"agree": 3, "disagree": 0}, "on_each_pair's_order": {"agree": 3, "disagree": 0}, "mean_difference": 1.37, "mean_absolute_difference_as_percent_of_the_mean_size": 36.6, "mean_absolute_difference_in_changes_between_members_as_percent_of_their_mean_size": 16.7}}}, {"quantity": "the product's shortest bond from the centre to that ligand, in Å", "methods_and_checks": ["B3LYP-D4 in C-PCM water, with no outer waters. Each species' form was chosen by ωB97M-V, allowing for outer waters, and so needn't be its lowest without them, or in another method."], "members": [{"member": "n = 1", "note": "In [Cu(NH₂OH)(H₂O)₅]²⁺.", "B3LYP-D4": 2.009}, {"member": "n = 2", "note": "In [Cu(NH₂OH)₂(H₂O)₄]²⁺.", "B3LYP-D4": 1.987}, {"member": "n = 3", "note": "In [Cu(NH₂OH)₃(H₂O)₃]²⁺.", "B3LYP-D4": 2.022}]}]}